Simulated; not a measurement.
{"formula": "SrMg4Pd", "space_group": "Pmma", "property": "electric field gradients and quadrupole couplings", "method": {"name": "r²SCAN", "program": "our DFT code", "known_error": "In our tests on 74 crystals, 83 quadrupole couplings of various elements lay typically 10% from the measured ones, and within 25% four times in five, though small ones can be far off."}, "notes": ["The gradients are for atoms at rest. Vzz is the tensor's principal value of largest size. A coupling is the size of eQVzz/h, for the isotope's tabulated quadrupole moment Q (Stone, IAEA, INDC(NDS)-0833, 2021). A site's number counts its element's sites in the structure's order.", "The gradient at Pd is what is left of large parts that cancel. In our repeats of gradients over 0.3 × 10²¹ V/m² that passed our other checks, our DFT code's and VASP's sizes differed by over a quarter at 3 of 36 sites of Pd and 12 of 55 of Pt."], "caution": "Some of these results are doubtful; see the notes after them.", "values": {"sites": {"Sr": {"Vzz_1e21_V_per_m2": 2.79, "asymmetry": 0.61, "isotope": "87Sr", "quadrupole_coupling_size_MHz": 20.6, "highest_NQR_line_MHz": 3.33}, "Mg1": {"Vzz_1e21_V_per_m2": -2.37, "asymmetry": 0.12, "Vzz_axis": "towards a neighbouring Pd", "isotope": "25Mg", "quadrupole_coupling_size_MHz": 11.4, "highest_NQR_line_MHz": 3.41}, "Mg2": {"Vzz_1e21_V_per_m2": 0.69, "asymmetry": 0.27, "Vzz_axis": "along a", "isotope": "25Mg", "quadrupole_coupling_size_MHz": 3.32, "highest_NQR_line_MHz": 0.982}, "Mg3": {"Vzz_1e21_V_per_m2": 0.85, "asymmetry": 0.13, "Vzz_axis": "at 89° to its shortest bond (to Pd)", "isotope": "25Mg", "quadrupole_coupling_size_MHz": 4.09, "highest_NQR_line_MHz": 1.22}, "Pd": {"Vzz_1e21_V_per_m2": -3.17, "asymmetry": 0.74, "isotope": "105Pd", "quadrupole_coupling_size_MHz": 50.6, "highest_NQR_line_MHz": 14.0}}}, "structure": {"cell": {"a": 8.824, "b": 4.324, "c": 7.85}, "sites": [["Sr", "2e", 0.25, 0, 0.4075], ["Mg", "2a", 0, 0, 0], ["Mg", "2f", 0.25, 0.5, 0.0388], ["Mg", "4j", 0.0674, 0.5, 0.7117], ["Pd", "2e", 0.25, 0, 0.8104]], "relaxed_in": "r²SCAN", "starting_structure": "a calculated one from the Open Quantum Materials Database"}, "ground_state": {"method": "r²SCAN", "program": "our DFT code", "energy_above_hull_meV_per_atom": 3, "magnetic_order": "none"}, "notes_on_the_results": {"notes": ["At Sr and Pd, a coarser mesh of k-points may change the gradient by up to a quarter, or by 0.04 × 10²¹ V/m² where it is small."]}, "run_times": {"this_property": ["Our DFT code, r²SCAN single point with electric field gradients, 2 runs (12 atoms): 10 s (320 k-points) and 16 s (660 k-points) on 16 vCPUs (AMD EPYC)."]}}